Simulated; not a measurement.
{"property": "binding of a point defect to a dislocation", "host": "Si", "host_structure": "diamond-cubic", "dislocation": "Frank partial of interstitial type", "burgers_vector": "1/3⟨111⟩, 3.14 Å long", "line": "⟨110⟩", "fault_plane": "{111}", "form": "5/7 ring, with every atom fourfold (rings as seen along the line)", "defect": "Mg in place of Si", "series": ["Substitutes for Si, and its vacancy, at the Frank partial of interstitial type in Si, by defect", "Mg in place of Si at the dislocations of Si, by dislocation", "Substitutional Mg at the Frank partial of interstitial type in diamond-cubic elements, by host"], "definition": "The defect's energy in the perfect crystal less that at its best place found at the core, each over the same cell without it, so that a positive value means attraction. The defect is defined by the atoms added and removed, and may take any shape. The main value has the Fermi level at the middle of each method's own gap, and on each side the charge that HSE06 makes stable there, among those found. The cores' own bands keep their filling.", "cell": "A periodic cell of 624 atoms, 15.4 Å long along the line, has two straight dislocations of opposite sign, joined by a ribbon of extrinsic stacking fault. Each lies 19 Å from the nearest other, and the cell was strained to cancel its mean stress, except along the line. One dislocation takes the defect.", "method": "Plane-wave PAW DFT in our DFT code, at 0 K, with no vibrations or spin–orbit coupling. Every run has a cutoff of 330 eV (the middle of its fade, and below the program's default for many elements) and Gaussian smearing of 0.01 eV. r²SCAN relaxed the structures, at its own lattice. The values in HSE06 and a dielectric-dependent r²SCAN hybrid (8.5% exact exchange, which is 1/ε∞ in r²SCAN) are single points on those. Each supercell's energy follows our DFT code's search for lower electronic states, magnetic ones included. The reference is a perfect supercell of 576 atoms with the same length along the line. Forces are under 0.02 eV/Å, at the k-point (¼, ¼, ¼). Charged cells have Kumagai and Oba's correction, with r²SCAN's static permittivity (a mean of 11.7), and the two cells are aligned by the potential at the atoms farthest from the cores. A charge counts only where our own test finds its carriers bound to the defect, and not spread through the cell or along a core. A carrier that only a hybrid's own relaxation would trap is missed.", "search": "At the core the learned potential PET-MAD made 66 relaxations, from unlike sites and from random leaps. At each charge of the main search another learned potential relaxed 46 starts. DFT relaxed 11 structures: the lowest of those and some sites picked for their strain or bonding, and at other charges its own lowest and some with a bond opened. The perfect crystal was searched likewise, with 7 in DFT.", "known_errors": "This kind of calculation missed its small check against measurements. In Si, r²SCAN binds neutral O 44% and neutral B 90% more strongly than measured, and neutral Au 53% more weakly, though measurements average over sites. A weaker check of sites, mostly against images of nitride alloys, passed with 9 of 10: in eight cases in GaN, AlN and diamond (four from one experiment) r²SCAN puts the solute on the observed side of the core, as its size alone would, and in GaN it picks the dislocation that gathers more Al, but not the one that gathers more Mg. Binding energies in other hosts, and the charge levels, are unchecked. In 15 repeats, a cell with 1.8 times the atoms changed r²SCAN's binding by 0.025 eV (3%) on average, and by up to 0.08 eV (20%) for a charged dopant in GaAs. In 5, a longer line changed it by 0.016 eV (1%) on average. In 29 random cases, two searches from different seeds, one twice as wide and neither with exchanges of atoms, gave main values within 0.05 eV in 25. For a vacancy and an interstitial in SiC they differed by 0.6 and 0.7 eV (19 and 66%). In 6 cases the energy at some charge differed by over 0.1 eV, so the other charges and the levels are less sure. On 67 bindings in 14 semiconductors, r²SCAN in VASP differed by 0.024 eV (2%) on average, and at most by 0.18 eV (43%), for Cu in InP. That leaves out five in which VASP ended in another spin state, and those in which it gave no value. In 58 tests of r²SCAN, PBEsol and RPBE on small cells, these settings gave forces within 0.5% of those at 600 eV with the default cores.", "charge": {"at_the_core": 0, "in_the_perfect_crystal": -1}, "binding_energy_eV": {"r²SCAN": 2.55, "HSE06": 2.72, "dielectric-dependent r²SCAN hybrid": 2.63}, "agreement": "All find attraction. They span 0.17 eV, or 6% of their mean size.", "by_charge": {"+2": {"r²SCAN at the core": "leaves holes in a band", "r²SCAN in the perfect crystal": "leaves holes in a band"}, "+1": {"r²SCAN at the core": "not calculated", "r²SCAN in the perfect crystal": "4 Si at 2.59 Å, 3.0 μB"}, "0": {"r²SCAN at the core": "6 Si at 2.52–3.13 Å, 0.0 μB", "r²SCAN in the perfect crystal": "4 Si at 2.52–2.60 Å, 2.0 μB", "binding_eV": {"r²SCAN": 2.67, "HSE06": 2.85}}, "−1": {"r²SCAN at the core": "not calculated", "r²SCAN in the perfect crystal": "4 Si at 2.51–2.62 Å, 1.0 μB"}, "−2": {"r²SCAN at the core": "leaves electrons in a band", "r²SCAN in the perfect crystal": "4 Si at 2.50–2.51 Å, 0.0 μB"}}, "charge_levels": {"about": "Transitions between the charges that count, in eV above the perfect crystal's valence edge, so with no shallow, hydrogen-like ones. HSE06 has only the charges that r²SCAN makes stable in or near its gap, at the core or in the crystal. The core's are given only within the window in which the clean core stays neutral, as judged by the clean array's bands and by opening a bond to trap two carriers.", "r²SCAN": {"crystal's_gap": 0.77, "in_the_perfect_crystal": {"+1/0": 0.08, "0/−1": 0.28, "−1/−2": 0.6}, "window": [0.16, 0.42], "at_the_core": "none found", "binding_eV_with_the_Fermi_level_at_the_window's_ends": [2.67, 2.52]}, "HSE06": {"crystal's_gap": 1.15, "in_the_perfect_crystal": {"+1/0": 0.24, "0/−1": 0.45, "−1/−2": 0.81}, "window": [0.19, 0.8], "at_the_core": "none found", "binding_eV_with_the_Fermi_level_at_the_window's_ends": [2.8, 2.5]}}, "by_place": {"about": "r²SCAN's binding at each unlike place that it relaxed, with the charge 0 there and in the perfect crystal.", "columns": ["x from the core's middle (Å)", "y", "the clean site's volume (% over the crystal's)", "nearest atoms", "binding (eV)"], "rows": [[-1.8, -1.3, 5.0, "6 Si at 2.52–3.13 Å, with 0 μB, for 2 in the crystal", 2.67], [-0.1, -0.6, -2.9, "6 Si at 2.48–2.91 Å, with 0 μB, for 2 in the crystal", 1.9], [-0.2, 1.1, -3.9, "8 Si at 2.50–3.03 Å, with 0 μB, for 2 in the crystal", 1.71], [-2.6, 2.2, 10.2, "4 Si at 2.64–2.67 Å", 1.34], [2.2, 1.2, -11.9, "6 Si at 2.48–2.78 Å, with 0 μB, for 2 in the crystal", 0.74], [8.2, 10.2, 0.0, "4 Si at 2.50–2.61 Å, with 0 μB, for 2 in the crystal", 0.1, "between the dislocations"]]}, "structures_in_r²SCAN": {"about": "Of the main states. Atoms are given in Å from the guest, with z along the line, and at the core y normal to {111}. The crystal's nearest neighbours are 2.36 Å apart. A Löwdin charge depends on its basis, and suits only a comparison of the two places.", "clean_core": {"period_ang": 3.85, "in_7.70_ang_of_line": {"rings_of_3_4_5_or_7_atoms": {"5": 4, "7": 6}, "atoms_without_their_four_usual_neighbours": {}}, "shortest_and_longest_bonds_ang": {"Si–Si": [2.26, 2.54]}, "least_and_greatest_bond_angle_deg": [86, 133]}, "at_the_core": {"ang_from_the_core's_middle": 2.2, "side": "away from the extra half-plane (stretched)", "clean_site's_Voronoi_volume_percent_over_the_crystal's": 5.0, "clean_site's_neighbours": {"Si": 4}, "electron's_potential_energy_at_the_clean_site_over_the_far_atoms'_eV": -0.25, "nearest_atoms": "6 Si at 2.52–3.13 Å", "ang_off_its_site": 0.54, "host_atoms_that_moved_over_0.3_bonds": 0, "Lowdin_charge_e": 1.37, "moment_added_to_the_cell_muB": 0.0, "atoms": ["Mg 0.00 0.00 0.00", "Si -1.35 1.32 -1.67", "Si 0.09 -2.56 0.13", "Si 1.75 1.04 1.74", "Si -0.70 1.27 2.43", "Si 2.27 2.12 -0.31", "Si 1.87 0.85 -2.36", "Si -0.18 0.12 -3.34", "Si -3.11 0.34 2.08", "Si -2.23 -3.03 0.11", "Si -3.48 0.37 -1.77", "Si 3.42 -0.76 1.79", "Si 1.03 -3.50 -1.82", "Si 1.02 -3.44 2.09", "Si 3.56 -0.80 -2.12"]}, "in_the_perfect_crystal": {"nearest_atoms": "4 Si at 2.51–2.62 Å", "ang_off_its_site": 0.02, "host_atoms_that_moved_over_0.3_bonds": 0, "Lowdin_charge_e": 1.37, "moment_added_to_the_cell_muB": 1.0, "guest's_Hirshfeld_moment_muB": 0.1, "charge_correction_eV": 0.06, "atoms": ["Mg 0.00 0.00 0.00", "Si 0.03 2.51 -0.04", "Si -2.35 -0.87 -0.05", "Si 1.23 -0.87 2.02", "Si 1.25 -0.88 -2.13", "Si 0.03 -0.02 3.84", "Si -3.35 -0.03 1.89", "Si -1.09 3.17 1.89", "Si -0.01 0.01 -3.88", "Si 3.38 0.00 -1.93", "Si -1.11 3.19 -1.94", "Si 1.12 -3.20 -1.93", "Si -3.38 -0.02 -1.94", "Si 2.24 3.20 -0.01", "Si -2.27 -3.18 -0.01", "Si 3.38 -0.02 1.96", "Si 1.15 -3.18 1.96"]}}, "run_times": ["r²SCAN relaxation of the host alone in the dipole's cell, with a search for lower electronic states, in our DFT code (624 atoms): 403 s on 32 vCPUs (AMD EPYC).", "a search of a defect's sites and shapes, with the learned potential PET-MAD, 2 runs (576 to 624 atoms): 250 to 282 s each on 16 vCPUs (AMD EPYC, Intel Xeon).", "r²SCAN relaxation of the defect in the dipole's cell, with a search for lower electronic states, in our DFT code, 11 runs (624 atoms): 549 to 5,794 s each on 32 vCPUs (AMD EPYC, Intel Xeon).", "relaxations with a learned potential, and not DFT, 8 runs (576 to 624 atoms): 3 to 13 s each on one shared H100.", "HSE06 single point of the defect in the dipole's cell, with a search for lower electronic states, in our DFT code (624 atoms): 56 s on one H100.", "HSE06 single point of the host alone in the dipole's cell, with a search for lower electronic states, in our DFT code (624 atoms): 51 s on one H200.", "r²SCAN relaxation of carriers that the clean core traps, in the dipole's cell, with a search for lower electronic states, in our DFT code, 2 runs (624 atoms): 420 to 443 s each on 32 vCPUs (AMD EPYC).", "dielectric-dependent r²SCAN hybrid single point of the defect in the dipole's cell, with a search for lower electronic states, in our DFT code (624 atoms): 67 s on one H100.", "dielectric-dependent r²SCAN hybrid single point of the host alone in the dipole's cell, with a search for lower electronic states, in our DFT code (624 atoms): 70 s on one H100.", "r²SCAN relaxation of the host alone in the perfect supercell, with a search for lower electronic states, in our DFT code (576 atoms): 321 s on 32 vCPUs (AMD EPYC).", "r²SCAN relaxation of the defect in the perfect supercell, with a search for lower electronic states, in our DFT code, 5 runs (576 atoms): 412 to 10,316 s each on 32 vCPUs (AMD EPYC, Intel Xeon).", "r²SCAN relaxation of the defect in the perfect supercell, with a search for lower electronic states, in our DFT code, 2 runs (576 atoms): 183 to 462 s each on one H100.", "HSE06 single point of the defect in the perfect supercell, with a search for lower electronic states, in our DFT code, 4 runs (576 atoms): 52 to 184 s each on one H100.", "HSE06 single point of the host alone in the perfect supercell, with a search for lower electronic states, in our DFT code (576 atoms): 47 s on one H100.", "dielectric-dependent r²SCAN hybrid single point of the defect in the perfect supercell, with a search for lower electronic states, in our DFT code (576 atoms): 73 s on one H100.", "dielectric-dependent r²SCAN hybrid single point of the host alone in the perfect supercell, with a search for lower electronic states, in our DFT code (576 atoms): 56 s on one H200."]}